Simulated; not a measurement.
{"material": "amorphous SiO₂/largely crystalline HfO₂ with an oxide layer of 75% Ce and 25% Ga", "family": "dipole layers between amorphous silica and largely crystalline hafnia", "design": {"dopant": "Ce", "codopant": "Ga", "share": 25}, "added_cations_1e14_per_cm2": {"Ce": 5.44, "Ga": 1.81}, "method": "Learned potentials made this structure. NEP89 quenched the two films, and PET-MAD relaxed them, and then, with every mass set to 25 u, melted the middle of the stack at 5000 K, held it at 3200 K for 4.5 ps, cooled it to 1400 K in 9 ps and then to 100 K, and relaxed it. r²SCAN at 500 eV (PAW, Γ point, dipole correction) then relaxed it for up to 12 steps, towards 0.12 eV/Å. Atoms tagged 0 stayed where the potentials put them, and those tagged 2 moved as one body. The undoped stacks' and crystalline oxides' values were calculated beforehand in the DFT code, with the same PAW files. A threshold shift is the vacuum step of a blank, which is the same stack with a layer of HfO₂, less this stack's.", "check_against_measurements": "This method missed its check: for six elements, differences between mean shifts were 0.32 V off, where 0.25 was allowed and predicting no change gives 0.44. That supports a large change's direction, and not its size. The other quantities are unchecked. No measured shift was compared for Ce. No measured shift was compared for Ga.", "limits": "There is no silicon channel, gate metal or fixed charge, and the layer was put at the interface by hand. The potentials have no explicit long-range electrostatics. PET-MAD's energies favour large dipoles more than r²SCAN's do, so it probably exaggerates differences between layers. The slab's free faces can set its gap. The melt's height is fixed by an assumed volume for each oxide, which the added thickness mostly repeats.", "note": "This is one small glass. Its step scatters from glass to glass by 0.6 to 1.2 V, depending on the layer, so only the mean of many is a prediction. A state's shares are as the DFT code divides it among the atoms, and another division would give other shares.", "zero_of_the_shifts": "The blank only adds HfO₂ to HfO₂, which should shift nothing, yet its vacuum step lies 0.26 ± 0.05 V from that of the stack with no layer, for an unknown cause. So the zero of these shifts is unsure by about that much, and those from the blank were mostly more negative than the measured ones.", "threshold_shift_of_all_cells_V": {"mean": -0.463, "standard_error": 0.065, "cells": 123, "mean_from_the_stack_with_no_layer": -0.201}, "r2SCAN": {"vacuum_step_hafnia_less_silica_eV": -0.312, "slab_gap_eV": 1.121, "highest_filled_state_shares": {"Si": 0.0, "O": 0.94, "Hf": 0.04, "Ce": 0.02, "Ga": 0.0}, "lowest_empty_state_shares": {"Si": 0.0, "O": 0.03, "Hf": 0.0, "Ce": 0.97, "Ga": 0.0}, "threshold_shift_V": -1.228, "largest_force_left_eV_per_angstrom": 0.093, "dopants": {"Ce": {"effective_coordination_number": 4.65, "oxygen_bond_angstrom": 2.205, "share_of_its_oxygens_on_Si": 0.52, "share_of_its_oxygens_on_Hf": 0.59}, "Ga": {"effective_coordination_number": 3.95, "oxygen_bond_angstrom": 1.837, "share_of_its_oxygens_on_Si": 0.75, "share_of_its_oxygens_on_Hf": 0.38}}, "Si_O_Si_bridges": 37, "oxygens_on_one_Si": 22, "O_O_bonds": 0}, "structure_from_the_learned_potentials": {"cell_angstrom": [10.5, 10.5, 30.0], "elements": "Si O Si O O O O Si Si Si O Si Si O O O O O Si O O O Si Si O O Si O O Si Si O Si O O O O O Si O O Si O O O O O Si Si O O O O Si Si O O O O O O Si Si O O O O Si O Si O O O Hf Hf O Hf Hf O Hf Hf O O O O O O O O O Hf Hf Hf O O O O O O O Hf Hf Hf Hf O O O O Hf O O O Hf O O Hf O O O O O Hf O O O O O Hf O O O O Hf O Hf Hf Hf Hf O O O O O Hf O O O Ce Ga O O O Ce Ga O Ce O O Ce O Ce O Ce O O O O", "tags": "11111001000011011001110101010110000100111000010100101100000111001011101122211121121121111122211112121112121211111212221211212212111211111211122111111111111111111111111", "positions_angstrom": [[6.644, 6.835, 10.03], [9.718, 0.589, 14.283], [2.636, 6.818, 11.788], [0.86, 1.55, 12.691], [7.291, 0.237, 10.22], [4.228, 0.771, 6.294], [3.615, 0.023, 8.649], [0.383, 5.51, 10.135], [8.544, 1.323, 6.41], [1.654, 8.799, 6.914], [7.317, 7.693, 6.392], [6.32, 3.353, 6.446], [8.05, 4.466, 11.225], [7.563, 3.473, 10.027], [10.498, 6.438, 8.836], [7.043, 5.744, 11.168], [9.588, 4.864, 10.854], [3.289, 8.769, 6.745], [4.272, 9.977, 7.264], [7.323, 8.187, 10.499], [1.814, 0.838, 10.322], [8.814, 1.695, 19.5], [1.027, 1.058, 6.126], [6.07, 3.088, 9.523], [3.034, 5.487, 8.311], [5.444, 2.153, 10.703], [7.544, 6.204, 7.034], [2.965, 8.365, 11.436], [8.376, 9.32, 8.274], [5.157, 1.948, 12.356], [7.77, 3.982, 14.32], [3.107, 3.1, 7.42], [0.102, 6.146, 7.256], [7.594, 2.522, 5.862], [7.888, 10.376, 5.994], [8.827, 5.265, 14.569], [9.104, 5.886, 6.727], [1.35, 9.315, 8.456], [5.433, 8.886, 17.206], [9.868, 0.092, 10.05], [3.622, 9.405, 14.227], [2.081, 4.222, 7.956], [1.308, 1.248, 7.731], [0.946, 4.78, 6.948], [2.177, 1.953, 5.347], [0.704, 2.912, 15.05], [8.712, 1.345, 8.055], [7.119, 9.547, 11.367], [7.343, 9.203, 6.994], [6.665, 4.953, 6.454], [5.739, 9.432, 12.116], [1.139, 9.95, 5.867], [9.335, 8.6, 16.19], [4.128, 5.644, 9.52], [8.544, 0.18, 9.178], [5.803, 9.532, 7.386], [6.145, 2.661, 7.925], [0.892, 7.412, 6.606], [7.179, 6.339, 8.613], [6.233, 4.156, 14.776], [1.282, 4.153, 9.493], [0.534, 1.515, 14.284], [2.012, 0.276, 8.842], [4.918, 3.121, 5.609], [3.342, 5.595, 10.914], [10.025, 1.533, 5.765], [4.342, 3.348, 12.697], [2.102, 9.575, 14.663], [5.079, 4.361, 9.448], [3.613, 2.255, 6.12], [5.05, 6.97, 9.672], [8.334, 9.679, 12.45], [1.966, 9.659, 22.804], [8.972, 7.987, 23.934], [0.232, 5.551, 22.326], [0.197, 3.714, 21.257], [9.028, 2.556, 21.56], [8.948, 2.62, 17.427], [8.981, 4.561, 22.831], [3.291, 4.597, 14.095], [5.425, 7.869, 20.203], [7.222, 6.742, 24.062], [6.967, 3.16, 17.691], [7.167, 3.749, 21.032], [5.47, 1.595, 23.508], [3.923, 6.407, 20.363], [7.127, 6.316, 20.369], [8.847, 6.519, 18.433], [9.87, 4.482, 16.889], [7.086, 8.978, 20.609], [3.713, 0.26, 23.341], [7.214, 0.259, 23.353], [5.469, 7.996, 23.927], [1.777, 3.977, 17.766], [3.802, 3.676, 21.235], [1.206, 9.117, 19.489], [6.452, 9.016, 15.923], [3.724, 9.182, 24.644], [1.552, 6.816, 18.002], [8.972, 1.591, 23.524], [2.093, 7.399, 20.038], [2.215, 2.21, 16.781], [0.236, 5.187, 18.669], [3.732, 5.554, 22.324], [2.365, 2.193, 19.741], [1.971, 1.595, 23.506], [6.306, 1.45, 13.364], [1.961, 7.088, 22.127], [5.245, 3.963, 16.605], [3.655, 1.032, 21.515], [3.808, 9.035, 20.018], [4.011, 2.594, 17.762], [1.874, 2.595, 21.721], [5.482, 4.568, 22.821], [5.282, 10.302, 18.029], [0.211, 0.257, 23.351], [5.463, 7.088, 22.122], [3.722, 6.74, 24.065], [7.928, 3.773, 12.678], [0.218, 9.177, 24.652], [6.244, 7.92, 18.284], [3.726, 0.59, 19.363], [7.212, 9.18, 24.653], [3.546, 3.057, 15.402], [1.981, 4.565, 22.823], [0.222, 6.736, 24.071], [5.419, 1.66, 19.851], [7.237, 5.552, 22.324], [0.214, 1.252, 21.573], [8.043, 0.76, 16.941], [8.369, 2.742, 15.221], [5.471, 9.66, 22.792], [7.247, 4.894, 18.835], [0.054, 6.642, 20.349], [3.334, 3.974, 19.21], [8.733, 7.739, 20.094], [5.55, 2.585, 21.698], [1.968, 7.991, 23.933], [1.624, 8.659, 15.897], [1.873, 5.18, 19.954], [9.056, 9.347, 18.961], [8.975, 7.084, 22.126], [8.966, 9.655, 22.807], [2.616, 6.917, 16.333], [3.146, 6.482, 13.273], [4.04, 8.148, 16.954], [7.276, 1.213, 21.564], [8.03, 7.187, 16.348], [10.496, 4.651, 15.184], [3.849, 0.931, 12.256], [1.558, 5.56, 15.142], [9.098, 4.049, 19.127], [0.406, 9.861, 17.76], [3.986, 9.541, 12.437], [4.073, 5.532, 15.897], [7.621, 0.408, 14.901], [5.114, 4.76, 18.593], [1.819, 4.018, 12.804], [10.482, 10.032, 11.947], [0.212, 1.555, 17.322], [2.389, 2.673, 11.459], [1.746, 0.668, 15.066], [7.271, 0.373, 19.278], [1.081, 6.492, 11.236], [2.501, 0.389, 17.716], [1.138, 9.182, 13.413], [6.849, 5.586, 16.936]]}, "structure_after_r2SCAN": {"cell_angstrom": [10.5, 10.5, 30.0], "elements": "Si O Si O O O O Si Si Si O Si Si O O O O O Si O O O Si Si O O Si O O Si Si O Si O O O O O Si O O Si O O O O O Si Si O O O O Si Si O O O O O O Si Si O O O O Si O Si O O O Hf Hf O Hf Hf O Hf Hf O O O O O O O O O Hf Hf Hf O O O O O O O Hf Hf Hf Hf O O O O Hf O O O Hf O O Hf O O O O O Hf O O O O O Hf O O O O Hf O Hf Hf Hf Hf O O O O O Hf O O O Ce Ga O O O Ce Ga O Ce O O Ce O Ce O Ce O O O O", "tags": "11111001000011011001110101010110000100111000010100101100000111001011101122211121121121111122211112121112121211111212221211212212111211111211122111111111111111111111111", "positions_angstrom": [[6.631, 6.846, 10.022], [9.595, 0.582, 14.203], [2.534, 6.873, 11.742], [0.633, 1.583, 12.574], [7.275, 0.262, 10.193], [4.228, 0.771, 6.294], [3.615, 0.023, 8.649], [0.339, 5.496, 10.127], [8.544, 1.323, 6.41], [1.654, 8.799, 6.914], [7.317, 7.693, 6.392], [6.32, 3.353, 6.446], [8.002, 4.452, 11.184], [7.518, 3.474, 9.983], [10.498, 6.438, 8.836], [7.028, 5.755, 11.158], [9.546, 4.826, 10.82], [3.289, 8.769, 6.745], [4.272, 9.977, 7.264], [7.307, 8.204, 10.508], [1.786, 0.883, 10.285], [8.599, 1.753, 19.324], [1.027, 1.058, 6.126], [6.02, 3.083, 9.514], [3.034, 5.487, 8.311], [5.386, 2.127, 10.666], [7.544, 6.204, 7.034], [2.846, 8.395, 11.322], [8.376, 9.32, 8.274], [4.992, 1.982, 12.293], [7.601, 3.972, 14.226], [3.107, 3.1, 7.42], [0.102, 6.146, 7.256], [7.594, 2.522, 5.862], [7.888, 10.376, 5.994], [8.613, 5.283, 14.465], [9.104, 5.886, 6.727], [1.35, 9.315, 8.456], [5.224, 8.959, 17.053], [9.853, 0.058, 10.07], [3.52, 9.49, 14.147], [2.081, 4.222, 7.956], [1.308, 1.248, 7.731], [0.946, 4.78, 6.948], [2.177, 1.953, 5.347], [0.521, 2.974, 14.914], [8.712, 1.345, 8.055], [6.95, 9.579, 11.304], [7.343, 9.203, 6.994], [6.665, 4.953, 6.454], [5.502, 9.47, 11.87], [1.139, 9.95, 5.867], [9.064, 8.743, 15.937], [4.107, 5.66, 9.533], [8.544, 0.18, 9.178], [5.803, 9.532, 7.386], [6.145, 2.661, 7.925], [0.892, 7.412, 6.606], [7.179, 6.339, 8.613], [6.055, 4.154, 14.64], [1.257, 4.156, 9.477], [0.367, 1.573, 14.176], [2.012, 0.276, 8.842], [4.918, 3.121, 5.609], [3.284, 5.655, 10.903], [10.025, 1.533, 5.765], [4.191, 3.402, 12.579], [1.998, 9.662, 14.57], [5.026, 4.354, 9.478], [3.613, 2.255, 6.12], [5.042, 6.977, 9.662], [8.036, 9.719, 12.529], [1.736, 9.695, 22.624], [8.742, 8.024, 23.754], [0.003, 5.587, 22.146], [-0.034, 3.75, 21.089], [8.801, 2.61, 21.406], [8.759, 2.669, 17.346], [8.751, 4.597, 22.651], [3.144, 4.644, 13.984], [5.2, 7.895, 20.034], [6.993, 6.778, 23.882], [6.785, 3.23, 17.5], [6.945, 3.796, 20.863], [5.24, 1.631, 23.328], [3.7, 6.434, 20.156], [6.902, 6.369, 20.184], [8.627, 6.589, 18.232], [9.666, 4.497, 16.759], [6.855, 9.017, 20.472], [3.483, 0.296, 23.161], [6.984, 0.295, 23.172], [5.239, 8.032, 23.747], [1.591, 4.074, 17.613], [3.581, 3.72, 21.063], [0.996, 9.183, 19.324], [6.228, 9.095, 15.756], [3.494, 9.218, 24.464], [1.357, 6.866, 17.85], [8.743, 1.627, 23.344], [1.872, 7.458, 19.872], [2.027, 2.299, 16.661], [0.033, 5.242, 18.526], [3.503, 5.59, 22.144], [2.148, 2.27, 19.55], [1.742, 1.631, 23.326], [6.1, 1.461, 13.329], [1.731, 7.125, 21.947], [5.069, 4.016, 16.481], [3.404, 1.072, 21.334], [3.614, 9.087, 19.84], [3.816, 2.676, 17.629], [1.642, 2.633, 21.545], [5.253, 4.604, 22.641], [5.05, 10.386, 17.834], [-0.018, 0.293, 23.171], [5.233, 7.124, 21.942], [3.492, 6.776, 23.885], [7.833, 3.71, 12.602], [-0.012, 9.213, 24.472], [6.089, 8.042, 18.13], [3.51, 0.659, 19.2], [6.982, 9.216, 24.472], [3.346, 3.099, 15.253], [1.752, 4.601, 22.642], [-0.007, 6.773, 23.891], [5.206, 1.697, 19.692], [7.008, 5.588, 22.144], [-0.016, 1.289, 21.394], [7.845, 0.783, 16.86], [8.196, 2.72, 15.106], [5.241, 9.696, 22.612], [7.049, 4.973, 18.652], [-0.176, 6.713, 20.155], [3.131, 4.08, 19.068], [8.506, 7.78, 19.925], [5.332, 2.628, 21.53], [1.738, 8.027, 23.752], [1.463, 8.738, 15.77], [1.633, 5.229, 19.85], [8.847, 9.398, 18.824], [8.745, 7.12, 21.946], [8.736, 9.691, 22.626], [2.415, 6.957, 16.178], [3.002, 6.577, 13.248], [3.866, 8.161, 16.811], [7.054, 1.261, 21.39], [7.804, 7.263, 16.184], [10.296, 4.694, 15.063], [3.667, 0.993, 12.202], [1.347, 5.615, 15.007], [8.89, 4.12, 18.998], [0.175, 9.939, 17.602], [3.786, 9.61, 12.328], [3.872, 5.566, 15.767], [7.44, 0.416, 14.847], [4.945, 4.812, 18.467], [1.654, 4.067, 12.704], [10.17, 10.044, 12.056], [0.01, 1.611, 17.142], [2.221, 2.697, 11.39], [1.604, 0.746, 14.928], [7.048, 0.378, 19.148], [0.992, 6.488, 11.232], [2.285, 0.457, 17.552], [1.096, 9.243, 13.272], [6.604, 5.658, 16.766]]}, "run_times": ["melt and quench of 2 cells with the learned potential PET-MAD, 64 runs (167 atoms): 2,063 to 5,001 s each on 4 vCPUs (AMD EPYC, Intel Xeon).", "r²SCAN relaxation, 128 runs (167 atoms): 434 to 13,799 s each on 16 vCPUs (AMD EPYC, Intel Xeon).", "HSE06 single point, 4 runs (167 atoms): 563 to 1,136 s each on 16 vCPUs (AMD EPYC, Intel Xeon)."]}